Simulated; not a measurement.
{"formula": "BaMg6Al2", "space_group": "P4/mmm", "property": "plasma frequency and Fermi velocity", "method": {"name": "r²SCAN", "program": "The DFT code and BoltzTraP2 26.3.1", "known_error": "In our tests on 28 metals, its plasma frequencies missed the measured ones by 13% in the median and were mostly too high, most of all in the magnets Fe and FeSn, at 1.7 and 2.6 times the measured."}, "notes": ["BoltzTraP2 interpolated the bands from 243 irreducible k-points. The sums over the Fermi surface are at 300 K, without spin–orbit coupling. The plasma frequency is Drude's, unscreened. All electrons are taken to have one mean free path λ, which isn't calculated. Correlations that make electrons heavier are left out."], "structure": {"cell": {"a": 4.817, "c": 9.764}, "sites": [["Ba", "1a", 0, 0, 0], ["Mg", "1b", 0, 0, 0.5], ["Mg", "1d", 0.5, 0.5, 0.5], ["Mg", "4i", 0, 0.5, 0.2953], ["Al", "2h", 0.5, 0.5, 0.1377]], "relaxed_in": "r²SCAN", "starting_structure": "a calculated one from the Alexandria database"}, "values": {"plasma_frequency_eV": 4.84, "rms_fermi_velocity_1e5_m_per_s": 7.71, "resistivity_times_mean_free_path_1e-16_ohm_m2": 17.0, "lowest_plasma_frequency_eV": 4.72, "highest_plasma_frequency_eV": 5.06, "resistivity_times_mean_free_path_along_best_axis_1e-16_ohm_m2": 15.4, "resistivity_times_mean_free_path_along_worst_axis_1e-16_ohm_m2": 17.9}, "ground_state": {"method": "r²SCAN", "program": "dft", "energy_above_hull_meV_per_atom": 18, "magnetic_order": "none"}, "notes_on_the_results": {"notes": ["The plasma frequency is 4.72 eV in the ab plane and 5.06 along c, with a root mean square of 4.84. On their own k-mesh, these sums have 0.38 states per eV and atom at the Fermi level.", "The resistivity times λ is 17.9 × 10⁻¹⁶ Ω m² in the ab plane and 15.4 along c, with a harmonic mean of 17.0."]}, "run_times": {"this_property": ["r²SCAN single point with band energies (9 atoms, 192 k-points, bands at 50 k-points): 14 s on 4 vCPUs (AMD EPYC).", "r²SCAN single point with band energies, 4 runs (9 atoms, 192 k-points): from 8 s (bands at 105 k-points) to 10 s (bands at 320 k-points) on 16 vCPUs (AMD EPYC), summing to 37 s.", "BoltzTraP2, band interpolation and Boltzmann transport, 3 runs (9 atoms, 6 bands): from 7 s (50 irreducible k-points) to 9 s (243 irreducible k-points) on 4 vCPUs (AMD EPYC), summing to 23 s.", "Together these used 12 vCPU-minutes."]}}